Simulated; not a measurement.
{"material": "amorphous Hf₇₃Si₂₇ oxide", "family": "amorphous high-κ oxides", "design": {"base": "Hf", "second": "Si", "second_percent": 27, "third": null, "third_percent": 0, "fourth": null, "fourth_percent": 0, "nitrogen": 0}, "nominal_atomic_percent": {"Hf": 24.33, "O": 66.67, "Si": 9.0}, "method": "The learned potential PET-MAD-S 1.6 cooled 6 melts of about 100 atoms (starting temperature 4200 to 4500 K) at 93 to 98 K/ps, with its pressure corrected to DFT's, to 45% of their starting temperature, and then to 300 K in a few ps. r²SCAN+rVV10 then relaxed each glass's atoms and volume at 0 K. Springs kept the hot anions from pairing. So fast a quench leaves more disorder than a real glass has, and the composition may really crystallise or unmix. VASP then calculated the cells in r²SCAN+rVV10 at one k-point, without spin. A cell counts as relaxed if no force is over 0.15 eV/Å. A learned potential proposes how the ions follow a strain or a field, and directions in which it slides are pinned. That can leave one cell's modulus a fifth too high. The moduli are Voigt's averages, an upper bound. Neighbours are counted within 1.32 times the cation's usual distance to its three nearest anions, and their means are over the cations. The mean bond length averages each kind of bond's median. The formation energy is from the elements' crystals and molecules, whose runs had their own cutoff and k-meshes, with no correction. The electrons' responses are plain r²SCAN's. The spectrum is of independent electrons on a finer mesh, with the empty bands raised by HSE06's shift. Tauc's line is fitted where α is 30,000 to 200,000 per cm, and no gap is given where it ends well below the cells' lowest transitions. The index is at 633 nm, from ε∞ in a finite field, with that spectrum's dispersion.", "check_against_measurements": {"summary": "Against measurements on dense films and bulk glasses of oxides and oxynitrides, this method's mean error, and its root-mean-square error in a change, were: density 1% low and 5% (45 cases); Young's modulus 18% low and 21% (29 cases); index 1% high and 3% (34 cases); dielectric constant κ 3% low and 37% (76 cases); Tauc gap 13% low and 23% (31 cases, and 1 with no value). Over amorphous materials of all sorts, they were 1% high and 2% for 50 bond lengths, and 1% high and 13% for 53 coordination numbers. No formation energy or thermal conductivity was compared.", "properties": {"density": {"bar": "met", "least_change_taken_as_resolved": "12%"}, "Young's modulus": {"bar": "missed, with an error in a change of 21% (23% among films), against a bar of 11% and 64% for predicting no change", "least_change_taken_as_resolved": "26%"}, "refractive index": {"bar": "missed, with an error in a change of 4.1% among films, against a bar of 3.5% and 19% for predicting no change", "least_change_taken_as_resolved": "7%"}, "dielectric constant κ": {"bar": "missed, with an error in a change of 37% (45% among films), against a bar of 15% and 90% for predicting no change", "least_change_taken_as_resolved": "57%"}, "Tauc gap": {"bar": "missed, with an error in a change of 23%, against a bar of 9% and 39% for predicting no change", "least_change_taken_as_resolved": "26%"}, "mean bond length": {"bar": "missed, with an error in a change of 2.7% among films, against a bar of 2% and 22% for predicting no change", "least_change_taken_as_resolved": "4%"}, "mean coordination number": {"bar": "missed, with an error in a change of 13% (15% among films), against a bar of 10% and 69% for predicting no change", "least_change_taken_as_resolved": "17%"}}}, "density_g_per_cm3": {"mean": 7.466, "standard_error": 0.15, "cells": 6}, "youngs_modulus_gpa": {"mean": 118.225, "standard_error": 3.15, "cells": 5}, "refractive_index": {"mean": 1.94, "standard_error": 0.021, "cells": 4}, "static_dielectric_constant": {"mean": 14.072, "standard_error": 0.758, "cells": 4}, "tauc_gap_ev": {"mean": 5.705, "standard_error": 0.039, "cells": 4}, "mean_coordination": {"mean": 5.683, "standard_error": 0.077, "cells": 6}, "mean_bond_length_angstrom": {"mean": 2.012, "standard_error": 0.006, "cells": 6}, "formation_energy_ev_per_atom": {"mean": -3.489, "standard_error": 0.007, "cells": 6}, "reuss_lower_bound_on_youngs_modulus_gpa": 85.758, "neighbours": {"Hf": {"O": {"number": 6.276, "median_distance_angstrom": 2.104}}, "O": {"Hf": {"number": 2.286, "median_distance_angstrom": 2.104}, "Si": {"number": 0.555, "median_distance_angstrom": 1.633}}, "Si": {"O": {"number": 4.093, "median_distance_angstrom": 1.633}}}, "spectrum": {"note": "Near and below the gap it includes the defect states that so fast a quench leaves.", "photon_energy_ev": [4.7, 5.2, 5.7, 6.2, 6.7, 7.2, 7.7, 8.2, 8.7], "epsilon_2": [0.0, 0.0, 0.038, 0.287, 1.004, 2.189, 3.312, 4.12, 4.227]}, "notes_on_the_results": {"remarks": ["Cell 5 gave no elastic constants. They came out unstable, which this method's noise can cause.", "HSE06's highest filled and lowest empty levels at Γ, which may be a defect's, lie 5.58, 5.73, 5.53, 5.32 eV apart in the cells. It puts the six levels on each side of the gap 1.13 eV further apart, on average, than r²SCAN does.", "Tauc's line is fitted to the cells' mean r²SCAN spectrum of independent electrons, raised by that much, where α is 30,000 to 200,000 cm⁻¹. α first reaches 10,000 cm⁻¹ at 5.90 eV and 100,000 cm⁻¹ at 6.55 eV.", "The cells' own indices are 1.967, 1.897, 1.984, 1.910, and those cells' mean density is 7.535 g/cm³."]}, "run_times": ["melt and quench on the learned potential PET-MAD-S 1.6, 4 runs (99 to 102 atoms): 4,210 to 7,754 s each on 4 vCPUs (AMD EPYC, Intel Xeon).", "r²SCAN+rVV10 relaxation in VASP, 6 runs (99 to 102 atoms): 311 to 1,944 s each on 16 vCPUs (AMD EPYC, Intel Xeon).", "r²SCAN response to a field in VASP, 4 runs (99 to 102 atoms): 719 to 2,258 s each on 16 vCPUs (AMD EPYC, Intel Xeon).", "r²SCAN+rVV10 force constants in VASP, 4 runs (99 to 102 atoms): 598 to 860 s each on 16 vCPUs (AMD EPYC, Intel Xeon).", "r²SCAN+rVV10 elastic constants in VASP, 5 runs (99 to 102 atoms): 877 to 1,392 s each on 16 vCPUs (AMD EPYC, Intel Xeon).", "HSE06 levels in VASP, 4 runs (99 to 102 atoms): 152 to 245 s each on 16 vCPUs (AMD EPYC, Intel Xeon).", "r²SCAN optical spectrum in VASP, 4 runs (99 to 102 atoms): 516 to 1,072 s each on 16 vCPUs (AMD EPYC, Intel Xeon).", "melt and quench on the learned potential PET-MAD-S 1.6 (with VASP's single points, to correct its pressure), 2 runs (99 atoms): 3,587 to 3,646 s each on 4 vCPUs (Intel Xeon).", "r²SCAN+rVV10 elastic constants in VASP, with no result: 1,846 s on 16 vCPUs (AMD EPYC)."]}